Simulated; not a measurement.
{"series": "Ions by the loss of X from B(NHMe2)X3, in the gas", "what_changes": "the ligand X", "about": "These values are gathered from the members' own records, and the series may have further members that aren't given here. A pair of members is compared in the methods that have both. The methods disagree on it if two put it in opposite orders, each by more than any stated margin, and it's otherwise too close to tell if one is within that margin. Signs are counted likewise. A percentage is null where the mean size is within the margin. Agreement between methods doesn't show that they're right.", "quantities": [{"quantity": "the threshold at 0 K of dissociative attachment, with the electron on what is lost, in eV"}, {"quantity": "the threshold at 0 K of dissociative ionisation, in eV", "methods_and_checks": ["A threshold is the least energy that an electron has to bring for the parts at rest, with no barrier or resonance calculated, and a negative one means that the step gives out energy. Single points in PySCF, in a triple-zeta basis with diffuse functions (quadruple zeta for CCSD(T)), on ωB97X-D3(BJ) structures, with a shared spin–orbit shift and, unless the value is vertical, zero-point energy. A member may never have been made. Each ion has the lowest form that any start reached. Other isomers weren't searched for, and may lie lower. The check that follows covers only the members that are marked as within it. On 16 measured thresholds of dissociative ionisation (of halomethanes, three hydrides and three carbonyls), ωB97M-V is off by a mean of 0.25 eV (2.1%), which passes the limit of 3% that was set beforehand, as do its trends."], "members": [{"member": "e⁻ + BH3(NHMe2) → BH2(NHMe2)⁺ + H + 2 e⁻ (X = H)", "ωB97M-V": 9.55, "PBE0-D3(BJ)": 9.53, "r²SCAN-D4": 9.59, "B2GP-PLYP-D3(BJ)": 9.42, "CCSD(T)": 9.58}, {"member": "e⁻ + BMe3(NHMe2) → BMe2(NHMe2)⁺ + CH3 + 2 e⁻ (X = Me)", "ωB97M-V": 8.3, "PBE0-D3(BJ)": 8.24, "r²SCAN-D4": 8.09, "B2GP-PLYP-D3(BJ)": 8.18, "CCSD(T)": 8.37}, {"member": "e⁻ + BF3(NHMe2) → BF2(NHMe2)⁺ + F + 2 e⁻ (X = F)", "ωB97M-V": 12.26, "PBE0-D3(BJ)": 12.16, "r²SCAN-D4": 12.29, "B2GP-PLYP-D3(BJ)": 12.22, "CCSD(T)": 12.33}, {"member": "e⁻ + BCl3(NHMe2) → BCl2(NHMe2)⁺ + Cl + 2 e⁻ (X = Cl)", "ωB97M-V": 10.18, "PBE0-D3(BJ)": 10.17, "r²SCAN-D4": 10.16, "B2GP-PLYP-D3(BJ)": 10.08, "CCSD(T)": 10.2}, {"member": "e⁻ + BBr3(NHMe2) → BBr2(NHMe2)⁺ + Br + 2 e⁻ (X = Br)", "ωB97M-V": 9.38, "PBE0-D3(BJ)": 9.45, "r²SCAN-D4": 9.43, "B2GP-PLYP-D3(BJ)": 9.36, "CCSD(T)": 9.45}], "agreement": {"margin": 0.05, "all methods": {"on_each_member's_sign": {"agree": 5, "disagree": 0}, "on_each_pair's_order": {"agree": 10, "disagree": 0}}, "PBE0-D3(BJ) against ωB97M-V": {"on_each_member's_sign": {"agree": 5, "disagree": 0}, "on_each_pair's_order": {"agree": 10, "disagree": 0}, "mean_difference": -0.024, "mean_absolute_difference_as_percent_of_the_mean_size": 0.5}, "r²SCAN-D4 against ωB97M-V": {"on_each_member's_sign": {"agree": 5, "disagree": 0}, "on_each_pair's_order": {"agree": 10, "disagree": 0}, "mean_difference": -0.022, "mean_absolute_difference_as_percent_of_the_mean_size": 0.7, "mean_absolute_difference_in_changes_between_members_as_percent_of_their_mean_size": 6.7}, "B2GP-PLYP-D3(BJ) against ωB97M-V": {"on_each_member's_sign": {"agree": 5, "disagree": 0}, "on_each_pair's_order": {"agree": 10, "disagree": 0}, "mean_difference": -0.082, "mean_absolute_difference_as_percent_of_the_mean_size": 0.8, "mean_absolute_difference_in_changes_between_members_as_percent_of_their_mean_size": 3.4}, "CCSD(T) against ωB97M-V": {"on_each_member's_sign": {"agree": 5, "disagree": 0}, "on_each_pair's_order": {"agree": 10, "disagree": 0}, "mean_difference": 0.052, "mean_absolute_difference_as_percent_of_the_mean_size": 0.5, "mean_absolute_difference_in_changes_between_members_as_percent_of_their_mean_size": 1.6}}}, {"quantity": "the threshold at 0 K of dissociative attachment, with the electron on what remains, in eV"}]}